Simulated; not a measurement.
{"material": "amorphous SiO₂/largely crystalline HfO₂ with an oxide layer of 75% Yb and 25% Be", "family": "dipole layers between amorphous silica and largely crystalline hafnia", "design": {"dopant": "Be", "codopant": "Yb", "share": 75}, "added_cations_1e14_per_cm2": {"Be": 1.81, "Yb": 5.44}, "method": "Learned potentials made this structure. NEP89 quenched the two films, and PET-MAD relaxed them, and then, with every mass set to 25 u, melted the middle of the stack at 5000 K, held it at 3200 K for 4.5 ps, cooled it to 1400 K in 9 ps and then to 100 K, and relaxed it. r²SCAN in VASP at 420 eV (PAW, Γ point, dipole correction) then relaxed it for up to 12 steps, towards 0.12 eV/Å. Atoms tagged 0 stayed where the potentials put them, and those tagged 2 moved as one body. A threshold shift is the vacuum step of a blank, which is the same stack with a layer of HfO₂, less this stack's. The learned potential is poor for open 4f shells, so it melted Lu in place of Yb, and only the DFT relaxation tells the two apart. There Yb is trivalent, with its 4f electrons held in the core, so their levels are left out of the gap. Our DFT code has no PAW file of Eu, Gd or Yb with 4f in the core, so VASP calculated these cells. The undoped ones are our DFT code's.", "check_against_measurements": "This method missed its check: for six elements, differences between mean shifts were 0.32 V off, where 0.25 was allowed and predicting no change gives 0.44. That supports a large change's direction, and not its size. The other quantities are unchecked. No measured shift was compared for Be. No measured shift was compared for Yb.", "limits": "There is no silicon channel, gate metal or fixed charge, and the layer was put at the interface by hand. The potentials have no explicit long-range electrostatics. PET-MAD's energies favour large dipoles more than r²SCAN's do, so it probably exaggerates differences between layers. The slab's free faces can set its gap. The melt's height is fixed by an assumed volume for each oxide, which the added thickness mostly repeats.", "note": "This is one small glass. Its step scatters from glass to glass by 0.6 to 1.2 V, depending on the layer, so only the mean of many is a prediction. A state's shares are of its weight inside VASP's PAW spheres, and another division would give other shares.", "zero_of_the_shifts": "The blank only adds HfO₂ to HfO₂, which should shift nothing, yet its vacuum step lies 0.26 ± 0.05 V from that of the stack with no layer, for an unknown cause. So the zero of these shifts is unsure by about that much, and those from the blank were mostly more negative than the measured ones.", "threshold_shift_of_all_cells_V": {"mean": -0.31, "standard_error": 0.082, "cells": 125, "mean_from_the_stack_with_no_layer": -0.051}, "r2SCAN": {"vacuum_step_hafnia_less_silica_eV": -0.769, "slab_gap_eV": 3.83, "highest_filled_state_shares": {"Si": 0.01, "O": 0.93, "Hf": 0.0, "Yb": 0.06, "Be": 0.0}, "lowest_empty_state_shares": {"Si": 0.0, "O": 0.15, "Hf": 0.83, "Yb": 0.01, "Be": 0.0}, "threshold_shift_V": 0.373, "largest_force_left_eV_per_angstrom": 0.11, "dopants": {"Be": {"effective_coordination_number": 3.35, "oxygen_bond_angstrom": 1.598, "share_of_its_oxygens_on_Si": 0.29, "share_of_its_oxygens_on_Hf": 0.71}, "Yb": {"effective_coordination_number": 5.38, "oxygen_bond_angstrom": 2.214, "share_of_its_oxygens_on_Si": 0.52, "share_of_its_oxygens_on_Hf": 0.6}}, "Si_O_Si_bridges": 40, "oxygens_on_one_Si": 16, "O_O_bonds": 0}, "structure_from_the_learned_potentials": {"cell_angstrom": [10.5, 10.5, 30.0], "elements": "Si O O Si Si Si Si O O Si Si O Si O O O O O O Si O O Si O O O O Si O Si O Si O O O O O O Si O O O Si O Si O Si Si O Si O Si Si O O Si O O O O O O O Si O Si O O O O O O O O O O Hf O O O O O O Hf Hf O Hf Hf Hf Hf O Hf O O Hf Hf Hf O O O O O O Hf Hf O O O O O O O Hf O O Hf O O O O O Hf O Hf O O O O O O O Hf O Hf O Hf Hf O O O Hf O Hf Hf O Yb O Yb Be Yb Yb O Be O O Yb O O O Yb O O O", "tags": "1110011111001010100011011001101010001010101110000111001010011011011101011112112112111111121112112111212211211121221112212111221212211211211122111111111111111111111", "positions_angstrom": [[9.375, 9.658, 14.081], [4.808, 4.777, 10.866], [4.454, 3.246, 12.988], [3.596, 3.694, 6.793], [5.059, 10.08, 8.613], [9.411, 3.312, 11.796], [4.902, 4.837, 12.486], [10.126, 9.93, 12.592], [2.003, 2.761, 17.683], [1.836, 7.375, 11.522], [6.963, 6.134, 8.38], [6.933, 4.547, 8.671], [9.943, 9.326, 11.044], [4.485, 0.013, 5.402], [6.34, 9.871, 18.652], [4.47, 0.942, 7.917], [4.52, 1.403, 14.761], [0.477, 1.61, 8.06], [4.698, 9.013, 7.465], [1.615, 8.083, 7.252], [3.792, 5.764, 13.2], [10.233, 5.896, 9.478], [4.222, 6.594, 6.746], [10.411, 4.589, 11.559], [8.05, 3.58, 10.939], [10.227, 4.294, 7.402], [6.672, 10.283, 8.779], [4.614, 8.993, 11.534], [4.627, 10.009, 12.804], [5.058, 1.201, 6.399], [10.253, 2.019, 11.473], [3.952, 9.093, 6.001], [10.074, 10.439, 9.893], [4.401, 7.62, 5.465], [2.312, 8.982, 6.042], [0.42, 6.954, 7.179], [6.17, 5.19, 13.382], [8.428, 6.353, 7.678], [4.444, 3.483, 9.879], [5.656, 6.439, 7.488], [0.677, 8.288, 10.858], [4.059, 3.789, 8.34], [3.039, 2.683, 12.298], [3.295, 2.67, 10.716], [7.242, 3.249, 9.583], [4.502, 2.638, 5.949], [7.608, 0.792, 7.88], [0.862, 3.185, 7.877], [8.03, 2.126, 8.752], [7.402, 7.551, 11.199], [3.251, 8.128, 11.561], [0.803, 4.985, 10.27], [9.959, 5.845, 7.918], [2.048, 3.235, 6.777], [8.451, 8.764, 10.912], [10.395, 0.1, 8.314], [6.954, 6.962, 9.743], [1.39, 3.783, 9.304], [3.802, 5.15, 6.144], [4.522, 9.762, 10.092], [7.884, 6.716, 15.741], [8.996, 0.065, 7.451], [9.575, 0.684, 14.693], [3.74, 0.294, 13.907], [0.916, 9.347, 8.053], [1.058, 1.9, 16.593], [5.794, 2.6, 9.943], [5.946, 8.114, 11.728], [6.688, 1.162, 6.564], [2.015, 5.972, 10.687], [2.917, 7.122, 7.661], [8.116, 6.564, 12.209], [6.244, 8.102, 20.546], [0.339, 5.841, 19.694], [1.907, 3.613, 12.963], [6.701, 0.187, 24.598], [3.265, 8.505, 16.377], [7.54, 2.917, 17.639], [8.631, 5.964, 22.957], [0.978, 8.446, 20.022], [1.171, 0.484, 17.42], [9.895, 3.923, 22.216], [1.409, 8.044, 17.541], [2.906, 1.231, 18.955], [7.468, 5.142, 17.212], [7.411, 4.171, 15.457], [0.284, 9.556, 18.511], [3.666, 4.202, 17.525], [0.079, 2.314, 21.144], [5.228, 5.764, 23.467], [8.938, 7.549, 20.738], [5.614, 2.104, 21.587], [3.69, 10.115, 17.996], [3.541, 9.355, 23.425], [4.622, 8.998, 19.558], [10.294, 5.86, 21.638], [7.567, 7.542, 22.251], [9.387, 3.033, 19.63], [4.484, 2.322, 17.839], [9.13, 8.685, 17.615], [6.613, 4.765, 24.441], [9.426, 5.327, 17.555], [0.333, 7.465, 22.721], [5.461, 9.806, 23.407], [2.128, 6.848, 19.264], [6.2, 5.935, 21.687], [7.375, 2.63, 22.508], [5.327, 5.3, 17.267], [3.89, 2.378, 20.401], [3.39, 7.631, 20.892], [1.953, 2.427, 22.342], [3.723, 10.415, 20.548], [2.705, 0.499, 22.17], [6.026, 7.834, 23.577], [6.994, 7.016, 18.338], [5.74, 5.99, 19.71], [1.952, 5.31, 17.786], [6.346, 0.219, 21.79], [4.587, 4.051, 22.444], [2.859, 6.716, 15.489], [3.474, 6.495, 23.969], [2.904, 3.963, 21.38], [3.831, 5.098, 19.645], [7.855, 8.614, 19.232], [8.51, 9.221, 22.869], [9.854, 0.755, 22.312], [0.041, 5.487, 14.86], [8.866, 2.351, 24.547], [7.82, 9.29, 14.048], [1.802, 5.59, 21.935], [4.421, 1.241, 22.994], [6.255, 1.375, 17.954], [2.943, 9.777, 14.882], [8.143, 0.88, 23.428], [9.291, 10.004, 19.846], [10.163, 9.264, 21.639], [8.267, 4.006, 23.642], [7.091, 4.645, 19.368], [1.394, 3.471, 20.051], [3.93, 7.547, 18.361], [2.424, 7.623, 22.725], [1.42, 9.554, 22.473], [0.271, 4.122, 18.428], [1.872, 5.464, 14.083], [1.284, 0.764, 20.167], [7.17, 8.867, 15.934], [5.161, 8.129, 15.799], [8.372, 2.269, 15.622], [4.294, 2.88, 14.626], [4.996, 6.046, 15.103], [10.17, 7.022, 16.298], [7.164, 0.594, 16.357], [7.776, 3.156, 19.291], [1.335, 6.949, 12.985], [1.584, 1.986, 15.137], [8.39, 5.406, 13.904], [2.703, 1.157, 12.834], [10.158, 2.685, 16.856], [10.183, 8.613, 14.975], [0.494, 1.527, 13.341], [6.713, 2.034, 19.825], [9.098, 3.287, 13.423], [3.798, 4.085, 15.475]]}, "structure_after_r2SCAN": {"cell_angstrom": [10.5, 10.5, 30.0], "elements": "Si O O Si Si Si Si O O Si Si O Si O O O O O O Si O O Si O O O O Si O Si O Si O O O O O O Si O O O Si O Si O Si Si O Si O Si Si O O Si O O O O O O O Si O Si O O O O O O O O O O Hf O O O O O O Hf Hf O Hf Hf Hf Hf O Hf O O Hf Hf Hf O O O O O O Hf Hf O O O O O O O Hf O O Hf O O O O O Hf O Hf O O O O O O O Hf O Hf O Hf Hf O O O Hf O Hf Hf O Yb O Yb Be Yb Yb O Be O O Yb O O O Yb O O O", "tags": "1110011111001010100011011001101010001010101110000111001010011011011101011112112112111111121112112111212211211121221112212111221212211211211122111111111111111111111", "positions_angstrom": [[9.317, 9.5, 14.051], [4.724, 4.71, 10.862], [4.377, 3.126, 12.958], [3.596, 3.694, 6.793], [5.059, 10.08, 8.613], [9.419, 3.258, 11.745], [4.795, 4.733, 12.476], [10.093, 9.831, 12.578], [1.766, 2.489, 17.63], [1.879, 7.34, 11.522], [6.963, 6.134, 8.38], [6.933, 4.547, 8.671], [9.981, 9.256, 11.01], [4.485, 0.013, 5.402], [6.091, 9.6, 18.552], [4.47, 0.942, 7.917], [4.399, 1.295, 14.768], [0.477, 1.61, 8.06], [4.698, 9.013, 7.465], [1.615, 8.083, 7.252], [3.669, 5.621, 13.202], [10.231, 5.888, 9.484], [4.222, 6.594, 6.746], [10.414, 4.555, 11.564], [8.056, 3.57, 10.916], [10.227, 4.294, 7.402], [6.672, 10.283, 8.779], [4.639, 8.967, 11.524], [4.618, 9.974, 12.801], [5.058, 1.201, 6.399], [10.272, 1.981, 11.391], [3.952, 9.093, 6.001], [10.065, 10.402, 9.887], [4.401, 7.62, 5.465], [2.312, 8.982, 6.042], [0.42, 6.954, 7.179], [6.052, 5.111, 13.37], [8.428, 6.353, 7.678], [4.412, 3.42, 9.866], [5.656, 6.439, 7.488], [0.777, 8.301, 10.822], [4.059, 3.789, 8.34], [2.964, 2.555, 12.246], [3.27, 2.558, 10.67], [7.228, 3.246, 9.571], [4.502, 2.638, 5.949], [7.608, 0.792, 7.88], [0.862, 3.185, 7.877], [8.03, 2.126, 8.752], [7.408, 7.492, 11.198], [3.314, 8.05, 11.592], [0.8, 4.975, 10.272], [9.959, 5.845, 7.918], [2.048, 3.235, 6.777], [8.524, 8.626, 10.869], [10.395, 0.1, 8.314], [6.917, 6.937, 9.749], [1.39, 3.783, 9.304], [3.802, 5.15, 6.144], [4.515, 9.741, 10.088], [7.709, 6.493, 15.666], [8.996, 0.065, 7.451], [9.467, 0.531, 14.662], [3.65, 0.181, 13.884], [0.916, 9.347, 8.053], [0.85, 1.64, 16.503], [5.79, 2.579, 9.942], [5.996, 8.14, 11.722], [6.688, 1.162, 6.564], [2.028, 5.939, 10.681], [2.917, 7.122, 7.661], [8.053, 6.455, 12.205], [5.974, 7.78, 20.404], [0.072, 5.554, 19.586], [1.838, 3.481, 12.927], [6.393, -0.151, 24.461], [3.081, 8.311, 16.294], [7.277, 2.649, 17.536], [8.323, 5.626, 22.82], [0.657, 8.14, 19.914], [0.95, 0.2, 17.286], [9.587, 3.585, 22.079], [1.193, 7.817, 17.48], [2.658, 0.928, 18.828], [7.278, 4.885, 17.14], [7.219, 3.945, 15.371], [0.034, 9.324, 18.446], [3.427, 3.928, 17.469], [-0.216, 1.988, 21.02], [4.921, 5.426, 23.33], [8.638, 7.231, 20.625], [5.305, 1.783, 21.473], [3.468, 9.824, 17.885], [3.234, 9.017, 23.288], [4.382, 8.705, 19.448], [9.99, 5.523, 21.516], [7.26, 7.204, 22.114], [9.115, 2.73, 19.505], [4.23, 2.04, 17.769], [8.886, 8.45, 17.523], [6.305, 4.427, 24.304], [9.222, 5.054, 17.43], [0.025, 7.126, 22.584], [5.153, 9.468, 23.27], [1.834, 6.584, 19.142], [5.861, 5.628, 21.542], [7.067, 2.292, 22.371], [5.119, 5.026, 17.275], [3.57, 2.019, 20.313], [3.067, 7.315, 20.776], [1.645, 2.089, 22.205], [3.404, 10.073, 20.414], [2.397, 0.16, 22.033], [5.719, 7.496, 23.44], [6.795, 6.736, 18.216], [5.469, 5.695, 19.53], [1.699, 5.03, 17.693], [6.038, -0.119, 21.653], [4.279, 3.712, 22.307], [2.698, 6.526, 15.45], [3.167, 6.157, 23.832], [2.598, 3.635, 21.257], [3.59, 4.737, 19.539], [7.597, 8.332, 19.124], [8.202, 8.883, 22.732], [9.546, 0.417, 22.176], [-0.096, 5.363, 14.766], [8.558, 2.013, 24.41], [7.766, 9.112, 13.983], [1.494, 5.252, 21.798], [4.114, 0.903, 22.857], [6.006, 1.101, 17.849], [2.865, 9.611, 14.81], [7.835, 0.541, 23.291], [9.015, 9.699, 19.762], [9.857, 8.92, 21.537], [7.959, 3.668, 23.505], [6.884, 4.388, 19.274], [1.089, 3.17, 19.957], [3.704, 7.239, 18.294], [2.117, 7.284, 22.588], [1.112, 9.216, 22.336], [0.029, 3.837, 18.331], [1.726, 5.352, 14.001], [0.981, 0.452, 19.98], [7.017, 8.642, 15.83], [4.981, 7.936, 15.802], [8.145, 2.024, 15.549], [4.158, 2.758, 14.592], [4.832, 5.865, 15.117], [9.982, 6.81, 16.244], [6.967, 0.339, 16.272], [7.507, 2.88, 19.189], [1.31, 6.912, 12.962], [1.469, 1.787, 15.084], [8.236, 5.226, 13.856], [2.625, 1.034, 12.797], [9.944, 2.423, 16.754], [10.102, 8.442, 14.954], [0.384, 1.414, 13.289], [6.41, 1.764, 19.714], [9.056, 3.15, 13.358], [3.629, 3.923, 15.44]]}, "run_times": ["melt and quench of 2 cells with the learned potential PET-MAD, 64 runs (163 atoms): 3,358 to 9,322 s each on 4 vCPUs (AMD EPYC).", "r²SCAN relaxation in VASP, 128 runs (163 atoms): 1,114 to 22,033 s each on 16 vCPUs (AMD EPYC, Intel Xeon).", "HSE06 single point in VASP, 4 runs (163 atoms): 1,211 to 2,397 s each on 16 vCPUs (AMD EPYC, Intel Xeon)."]}